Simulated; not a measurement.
{"formula": "La3ZnAlS7", "space_group": "P6_3", "property": "point defect", "of": {"defect": "Zn vacancy"}, "method": {"name": "r²SCAN supercell at one k-point, searched from several starting structures in PBEsol, corrected for its size, and set against HSE06's band edges", "program": "VASP 6.6.1, with our DFT code for the band edges and the permittivity, and pydefect 0.10.1 for the correction"}, "notes": ["Charges from +2 to −2 were calculated, in a supercell of 48 atoms whose images lie 10.3 Å apart. There, at one mean-value k-point, away from Γ, VASP relaxed 28 defect structures with PBEsol, and then, with r²SCAN, the best at each charge that the defect held. A relaxation stops, often at its first step in the second functional, once it is predicted to gain under 4 meV more in the first or 8 meV in the second, and that gain is counted. One that runs out of steps may have up to 50 meV left. The size correction (after Kumagai and Oba) uses a static permittivity of 14.9 to 16.4 by axis.", "At a charge of 0 or above, the vacancy's holes can bond the anions around it in many ways. So further starting structures brought those anions together, or moved one towards the empty site. The most promising new structures, if any, were also relaxed in r²SCAN, and count where it finds them clearly lower. A still lower one isn't ruled out. Much of the conduction-band bottom lies on La, whose 4f levels r²SCAN misplaces, so the defect's levels are less sure than usual.", "The remaining notes are on the crystal's structure and ground state.", "The gap in r²SCAN is typically 20 to 30% too narrow, by our tests."], "caution": "Some of these results are doubtful; see the notes after them.", "structure": {"cell": {"a": 10.277, "c": 6.118}, "sites": [["La", "6c", 0.1377, 0.3752, 0], ["Zn", "2a", 0, 0, 0.0635], ["Al", "2b", "1/3", "2/3", 0.4189], ["S", "2b", "1/3", "2/3", 0.7827], ["S", "6c", 0.0927, 0.2486, 0.5334], ["S", "6c", 0.1037, 0.5831, 0.2723]], "relaxed_in": "r²SCAN", "starting_structure": "a calculated one from the Materials Project"}, "values": {"host_band_gap_eV": 3.31, "stable_charges": [2, 1, 0, -2], "transition_levels": [{"charges": "+2/+1", "above_valence_band_eV": 0.77, "below_conduction_band_eV": 2.54}, {"charges": "+1/0", "above_valence_band_eV": 0.83, "below_conduction_band_eV": 2.48}, {"charges": "0/-2", "above_valence_band_eV": 1.03, "below_conduction_band_eV": 2.28}], "formation_energy_with_fermi_level_at_valence_band_top_eV": {"+2": -0.51, "+1": 0.26, "0": 1.09, "-2": 3.15}, "formation_energy_with_fermi_level_in_mid_gap_eV": -0.16, "growth_for_these_energies": {"favours_the_defect": "most", "chemical_potentials_from_elements_at_0_K_eV": {"Zn": -1.64}, "in_equilibrium_with": ["the phases into which the crystal would decompose, in its place", "solid La₂S₃ from the Materials Project", "solid ZnS from the Materials Project", "solid La₁₀S₁₉ from the Materials Project"]}, "opposite_growth": {"chemical_potentials_from_elements_at_0_K_eV": {"Zn": 0.0}, "in_equilibrium_with": ["the phases into which the crystal would decompose, in its place", "elemental Zn"], "adds_to_formation_energy_eV": 1.64}, "unpaired_electrons": {"+2": 0, "+1": 1, "0": 0, "-2": 0}}, "ground_state": {"method": "r²SCAN", "program": "our DFT code", "energy_above_hull_meV_per_atom": 7, "magnetic_order": "none"}, "notes_on_the_results": {"notes": ["Aligned by the mean electrostatic potential, HSE06's valence-band top lies 0.37 eV below r²SCAN's, and its conduction-band bottom 0.20 eV above r²SCAN's, whose gap is 2.73 eV with the supercell's settings. Unless it is said below, a deep level stays put while those edges move, so its depth changes by that edge's shift.", "The level (0/−2) takes more than one electron at once (negative U), and there the charge −1 lies 0.19 eV higher with its hole self-trapped (and its self-interaction taken out).", "At a charge of −2, one Zn atom nearby moves 1.3 Å, to lie between two empty sites, and then has 6 S at 2.51 to 2.74 Å. At a charge of 0, one S atom nearby moves 1.0 Å towards the site, and then has 1 S at 2.11 Å, while one other S atom moves 0.8 Å towards the site. At a charge of +1, with one unpaired electron and 74% of the atoms' spin on two S, one S atom nearby moves 2.3 Å, into the empty site, and then has 1 S at 2.08 Å and 1 Zn at 2.49 Å. At a charge of +2, one S atom nearby moves 2.3 Å, into the empty site, and then has 2 S at 2.09 Å.", "These energies put the crystal 7 meV per atom above its competing phases of other formulas, which is within the functional's error, so it is taken as level with them, which narrows the chemical potentials' range or fixes them.", "The following capture's numbers are only for information, and aren't settled, since one of its two states is never stable. At a charge of −1 the defect can capture an electron from the conduction-band bottom, which frees 2.47 eV. The atoms then move, by 3.7 amu^½ Å in mass-weighted distance, and give 0.51 eV to phonons, so the emission peaks at 1.96 eV. Of that relaxation, 0.21 eV is the correction for the cell's size, mostly for the ions' polarisation beyond it. The motion and its forces are only those within the cell. By the forces that set off that motion, the phonons' mean energy is 22 meV, and so the Huang–Rhys factor is 23. That makes the band 0.25 eV wide at half its height in the cold, and 0.39 eV at 300 K. The two states' parabolas cross 1.9 eV up, which is the classical barrier to capture without light. Any error in HSE06's gap passes into these energies. This capture is at the level (−1/−2), 0.84 eV above the valence-band top and 2.47 eV below the conduction-band bottom. That isn't among the levels above, since the state at a charge of −1 misses being stable by 0.19 eV where it comes nearest. In that state the hole traps itself. 51% of its orbital is on one S, with 22% in all on three more S nearby. The first S's bond to Zn, of 2.74 Å, lengthens by 0.31 Å, and its 4 bonds to La, of 2.90 to 3.35 Å, lengthen by between 0.06 and 0.12 Å.", "With the Fermi level at the valence-band top, the formation energy is 2.31 eV at a charge of −1. By these runs that charge is never stable.", "With the Fermi level less than 0.26 eV above the valence-band top, or less than 1.73 eV below the conduction-band bottom, its energy is below zero, so it would form until it had pushed the Fermi level back.", "The charge +1 is stable by only 0.03 eV, which is within this method's error, so it may not be stable at all. Only the nearest neighbours are listed, so longer bonds may be left out. HSE06 often makes so wide a gap too narrow, by a few tenths of an eV or, in the widest, by over 2 eV, so levels may lie further from one edge or both than is given, and one just inside the true gap may be missed. The edges' error also passes into the formation energies of charged states, and of those with a shallow or localised carrier.", "The remaining notes are on the crystal's structure and ground state.", "The crystal's relaxation moved far from the starting structure."], "on_the_method": {"known_error": "This sort of defect wasn't checked systematically, but donors' levels deeper than 0.1 eV were 0.4 eV from measured ones on average, and anion vacancies' 0.6 eV; formation energies were 0.5 eV off for Schottky and Frenkel pairs, nearly all in halides, and a like calculation of neutral oxygen vacancies was 0.8 eV off."}}, "run_times": {"this_property": ["Our DFT code, r²SCAN single point (24 atoms, 36 k-points): 20 s on 4 vCPUs (AMD EPYC).", "Our DFT code, HSE06 single point with band energies (24 atoms, 36 k-points, bands at 4 k-points): 4.5 min on 32 vCPUs (AMD EPYC).", "Our DFT code, r²SCAN single point with band energies (24 atoms, 45 k-points, bands at 4 k-points): 27 s on 4 vCPUs (AMD EPYC).", "Our DFT code, r²SCAN DFPT Γ-point phonons, permittivity and Born charges with their ground state (24 atoms, 45 k-points, further k-points of its own for the field's response): 2.3 min on 16 vCPUs (AMD EPYC).", "pydefect, finite-size charge corrections, 32 runs: 2 to 6 s each on 4 vCPUs (AMD EPYC), summing to 94 s.", "Its runs, timed or not, include those on the perfect crystal, and any on an element, but not those behind its hull of competing phases."]}}